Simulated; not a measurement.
{"formula": "AgS3Br", "space_group": "P-1", "property": "orbital make-up of the electronic states", "method": {"name": "r²SCAN+rVV10, with Löwdin's projections of the states", "program": "our DFT code", "known_error": "In our tests on 61 crystals, our DFT code and VASP agreed within 0.05 eV on a centre and 1 point on a share nine times in ten, but another choice of orbitals often changes a share by 10 to 60% of itself, and typically moves a centre by 0.1 eV, or by 0.3 for an early metal's d and 0.7 for a metal's p."}, "notes": ["Our DFT code projects the states on free atoms' orbitals, made orthogonal by Löwdin's method, and our own script averages over energy, so counts and shares are approximate.", "A shell's centre is the mean energy of the middle 80% of its filled states, over all its element's atoms, and its marks are the means around their 10% and 90% points. Its count includes its share of the bonds, so a formally empty shell has one too.", "Energies are from the valence-band top, and states are counted down to −12 eV, or −17 for S 3p and Br 4p. A shell may have gaps between its marks, so its centre is a mean and needn't be a level. Weight in a distant band can pull a mark far out, and the centre too.", "The shares of the highest filled and the lowest empty state are means over any states that are degenerate with them. Those within 0.3 eV can differ, since a flatter band nearby can outweigh that state.", "These states are calculated without spin–orbit coupling, which would split Br 4p.", "The remaining notes are on the crystal's structure and ground state.", "r²SCAN+rVV10 puts Cu's and Ag's filled d levels too high, so such a compound's gap is typically 0.6 to 1.1 eV too narrow, and can close."], "caution": "Some of these results are doubtful; see the notes after them.", "structure": {"cell": {"a": 4.39, "b": 4.371, "c": 13.678, "alpha": 91.93, "beta": 102.58, "gamma": 85.82}, "sites": [["Ag", "2i", 0.2301, 0.2267, -0.0007], ["S", "2i", 0.0784, 0.8788, 0.7049], ["S", "2i", 0.2812, 0.389, 0.3606], ["S", "2i", 0.3331, 0.9135, 0.5952], ["Br", "2i", 0.354, 0.7333, 0.1234]], "relaxed_in": "r²SCAN+rVV10", "starting_structure": "a calculated one from the Alexandria database"}, "values": {"filled_shells": {"Ag 4d": {"electrons_per_atom": 9.9, "centre_eV": -3.27, "lower_mark_eV": -4.6, "upper_mark_eV": -1.6}, "S 3p": {"electrons_per_atom": 4.1, "centre_eV": null, "lower_mark_eV": null, "upper_mark_eV": -0.6}, "Br 4p": {"electrons_per_atom": 5.5, "centre_eV": -3.11, "lower_mark_eV": -4.8, "upper_mark_eV": -1.1}}, "shares_within_0.3_eV_of_the_valence_band_top_percent": {"S 3p": 91, "Br 4p": 2, "Ag 4d": 1, "the rest": 6}, "shares_within_0.3_eV_of_the_conduction_band_bottom_percent": {"Br 4p": 27, "S 3p": 7, "the rest": 66}, "shares_of_the_highest_filled_state_percent": {"S 3p": 92, "Br 4p": 2, "the rest": 7}, "shares_of_the_lowest_empty_state_percent": {"Br 4p": 27, "S 3p": 7, "the rest": 66}}, "ground_state": {"method": "r²SCAN+rVV10", "program": "our DFT code", "energy_above_hull_meV_per_atom": 56, "magnetic_order": "none"}, "notes_on_the_results": {"notes": ["Part of S 3p lies far down, among the s bands, which pull its lower mark down to −9.0 eV, and can pull its centre too, which comes out at −3.47 eV, so neither is given as a value.", "The rest of the states lies in shells that aren't named, such as most elements' outer s, or in no orbital, as between the atoms. At the conduction-band bottom it is so large that the named shells are a poor description. Most metals' empty p shells aren't projected on, so their neighbours' counts and shares take in part of that weight.", "The remaining notes are on the crystal's structure and ground state.", "The crystal's relaxation moved far from the starting structure."]}, "run_times": {"this_property": ["Our DFT code, r²SCAN+rVV10 single point with density of states (10 atoms, 108 k-points, 845-point k-mesh for the density of states): 17 s on 16 vCPUs (AMD EPYC)."]}}